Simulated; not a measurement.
{"formula": "AgCu2PS4", "space_group": "I-42m", "property": "surface energy and band edges", "of": {"face": "(1 0 1)", "terminations": ["half a plane of Ag, with S at 0.76 Å beneath it as cut", "half a plane of Ag, with S at 0.76 Å beneath it as cut"]}, "method": {"name": "r²SCAN on a slab, with HSE06 for the band edges that are marked so", "program": "dft", "known_error": "In our tests on ten faces, ionisation energies were on average 0.4 eV off in HSE06 and 0.8 in r²SCAN, and up to 1.1 and 1.7 too low (MgO), and seven faces' affinities 0.3 and 0.4 eV off on average, and up to 0.9 and 1.2; the surface energy is untested."}, "notes": ["The cut leaves half of one plane on each side, and a face that ends in a whole plane can have very different values.", "The cut breaks 6.5 Ag–S (2.55 Å) and 6.5 Cu–S (2.30 Å) bonds per nm², for the two new faces together.", "The slab's two sides end in the same planes, but their atoms may lie differently, so its energy and stress are their means, and any pair of numbers has one for each.", "The slab is bare and stoichiometric. A learned potential (PET-OMat) chose its cut and starting positions, from which r²SCAN relaxed it, with its middle held. A reconstruction may have been missed.", "The remaining notes are on the crystal's structure and ground state.", "r²SCAN puts Cu's and Ag's filled d levels too high, so such a compound's gap is typically 0.6 to 1.1 eV too narrow, and can close."], "structure": {"cell": {"a": 5.503, "c": 9.73}, "sites": [["Ag", "2a", 0, 0, 0], ["Cu", "4d", 0, 0.5, 0.25], ["P", "2b", 0, 0, 0.5], ["S", "8i", 0.2139, 0.2139, 0.3722]], "relaxed_in": "r²SCAN", "starting_structure": "a calculated one from the Alexandria database", "slab": {"atoms": 80, "thickness_A": 24.0, "surface_cell": {"a": 6.23, "b": 9.97, "gamma": 97.9}}}, "values": {"mean_surface_energy_J_per_m2": 0.37, "ionisation_energy_eV": [4.99, 4.98], "electron_affinity_eV": [3.36, 3.35], "ionisation_energy_hse06_eV": [5.57, 5.56], "electron_affinity_hse06_eV": [3.03, 3.02], "mean_tensile_surface_stress_averaged_over_directions_N_per_m": -0.5, "outer_atoms_move_out_from_slab_middle_A": [{"Ag": -0.84}, {"Ag": -0.79}]}, "ground_state": {"method": "r²SCAN", "program": "dft", "energy_above_hull_meV_per_atom": 0, "magnetic_order": "none"}, "notes_on_the_results": {"notes": ["Another cut of this face gives 0.39 J/m²."]}, "run_times": {"this_property": ["The learned potential PET-OMat, first guess at the structure, which DFT may not use (8 atoms): 9 s on 4 vCPUs (Intel Xeon).", "The learned potential PET-OMat, screening and relaxations of candidate slabs, 3 runs (at most 128 atoms): from 55 s (1 face) to 5.9 min (13 faces) on 16 vCPUs (AMD EPYC), summing to 8.2 min.", "r²SCAN relaxation in a fixed cell, 8 runs (cell with vacuum): from 12 s (24 atoms, 9 k-points, 6 steps) to 66 s (80 atoms, 6 k-points, 5 steps) on 16 vCPUs (AMD EPYC), summing to 4.5 min.", "r²SCAN single point, 8 runs: from 7 s (8 atoms, 80 k-points) to 32 s (16 atoms, 72 k-points) on 4 vCPUs (AMD EPYC), summing to 2.8 min.", "r²SCAN single point, 14 runs: from 12 s (48 atoms, 4 k-points, cell with vacuum) to 3.2 min (96 atoms, 35 k-points, cell with vacuum) on 16 vCPUs (AMD EPYC), summing to 11 min.", "r²SCAN single point with band energies, 4 runs (cell with vacuum): from 35 s (40 atoms, 16 k-points, bands at 28 k-points) to 2.5 min (80 atoms, 12 k-points, bands at 17 k-points) on 16 vCPUs (AMD EPYC), summing to 5.7 min.", "r²SCAN single point with band energies (8 atoms, 75 k-points, bands at 1 k-point): 7 s on 4 vCPUs (AMD EPYC).", "HSE06 single point with band energies (8 atoms, 75 k-points, bands at 3 k-points): 27 s on 16 vCPUs (AMD EPYC).", "HSE06 single point, 4 runs (cell with vacuum): from 29 s (32 atoms, 4 k-points) to 2.2 min (48 atoms, 6 k-points) on 16 vCPUs (AMD EPYC), summing to 4.5 min.", "Together these used 9.4 vCPU-hours.", "These runs were for 5 cuts of its faces together."]}}